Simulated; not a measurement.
{"formula": "Na4P4O12·4H2O", "space_group": "P-1", "property": "relaxed structure and formation energy", "method": {"name": "r²SCAN", "program": "dft", "known_error": "On oxides and halides in our tests, it missed measured formation enthalpies by 0.07 eV per atom and volumes by 1% on average. Its competing phases and elements may have used any of our builds. Put on one zero, their energies agreed within 0.13 meV per atom in nine of ten, but about one magnetic run in fifty ended in another state."}, "notes": ["The hull is built from a list of measured and predicted phases of these elements, in the same method. Most of those were relaxed by a learned potential and then loosely by DFT, which in a few left the potential's cell as it was.", "The formation energy leaves out zero-point energy, which matters with so much hydrogen.", "A label such as Na1 counts that element's sites, in the structure's order.", "The formation energy is relative to bcc Na, H₂ molecules, black P (measured enthalpies usually start from red P or else from white P, which lies higher) and O₂ molecules.", "A real form can lie above another if it is made at high pressure or temperature. DFT can also misrank two forms, as r²SCAN puts rutile above anatase, and hcp Co above bcc.", "The gap in r²SCAN is typically 20 to 30% too narrow, by our tests."], "caution": "Some of these results are doubtful; see the notes after them.", "values": {"formation_energy_eV_per_atom": -1.891, "energy_above_hull_meV_per_atom": 31, "cohesive_energy_eV_per_atom": 4.45, "band_gap_eV": 5.96, "gap_is_direct": false, "least_direct_gap_eV": 6.03, "density_g_per_cm3": 2.18, "volume_Å3_per_atom": 11.4, "magnetic_order": "none", "dimensions_of_bonding": 3, "is_polar": false, "nearest_neighbours_Å": {"H–O": 0.97, "P–O": 1.48, "Na–O": 2.26}, "neighbours": {"Na1": "6 O (5 at 2.26 to 2.44 and 1 at 3.16 Å) [1 more O at 3.37 Å]", "Na2": "6 O at 2.40 to 2.49 Å [NaO₆ octahedron, angles 80 to 103°]", "H1 and H4": "1 O at 0.97 to 0.98 Å, facing 1 O at 1.87 to 1.91 Å (O–H···O 166 to 169°)", "H2": "1 O at 0.98 Å, facing 1 O at 1.74 Å (O–H···O 170°)", "H3": "1 O at 0.97 Å, facing 1 O at 2.18 Å (O–H···O 150°)", "P1 and P2": "4 O at 1.48 to 1.62 Å", "O1, O3 and O5": "1 P at 1.48 to 1.49 Å and 2 Na at 2.26 to 2.44 Å", "O2 and O6": "2 H at 0.97 to 0.98 Å (102 to 103° apart) and 2 Na at 2.40 to 2.49 Å (Na–O–Na 99 to 100°)", "O4": "1 P at 1.49 Å and 1 Na at 2.33 Å", "O7": "2 P at 1.61 and 1.62 Å (129° apart) and 1 Na at 3.16 Å", "O8": "2 P at 1.60 and 1.61 Å (138° apart)"}, "shortest_distances_of_other_pairs_Å": {"Na–P": 3.22, "Na–Na": 3.49}, "lowest_mixture_of_other_formulas": [{"formula": "Na2H2P2O7", "space_group": "Fddd", "share_of_atoms": 0.542, "formation_energy_eV_per_atom": -2.112, "structure_is_from": "the Materials Project"}, {"formula": "NaH2PO4·H2O", "space_group": "Pna2_1", "share_of_atoms": 0.458, "formation_energy_eV_per_atom": -1.682, "structure_is_from": "the Materials Project"}], "energy_above_that_mixture_meV_per_atom": 24}, "measured": ["Measured at an unlisted temperature: a = 6.320 Å, b = 6.652 Å, c = 9.579 Å, α = 93.28°, β = 103.40° and γ = 106.98° (Averbuch-Pouchot and Durif, Journal of Solid State Chemistry, 1985; COD 1007175). The relaxed volume is 1.7% smaller. In the measured cell, the relaxed fractional coordinates put every atom but H within 0.12 Å of its measured place, and every H within 0.22 Å. A measured place of H is often rough, above all where it was found with X-rays, which hardly see H and put it too near the atom that it is bonded to.", "Measured on NaH2PO4 (P21/c): density 2.36 g/cm³.", "Measured on NaH2PO4 (P21/c): formation enthalpy -1536.8 kJ/mol (298 K).", "Measured on NaH2PO4 (P21/c): formation enthalpy -1538 kJ/mol (298 K).", "Measured: volume 11.60 Å³/atom (diffraction)."], "structure": {"cell": {"a": 6.319, "b": 6.64, "c": 9.478, "alpha": 93.38, "beta": 103.51, "gamma": 107.63}, "sites": [["Na", "2i", 0.0709, 0.1696, 0.3683], ["Na", "2i", 0.2592, 0.4435, 0.0938], ["H", "2i", 0.1706, 0.8711, 0.0682], ["H", "2i", 0.2084, 0.7854, 0.926], ["H", "2i", 0.2108, 0.3402, 0.7724], ["H", "2i", 0.3295, 0.1932, 0.8469], ["P", "2i", 0.2475, 0.7266, 0.4103], ["P", "2i", 0.489, 0.9019, 0.7142], ["O", "2i", 0.0716, 0.8316, 0.4179], ["O", "2i", 0.1447, 0.7379, 0.0076], ["O", "2i", 0.1773, 0.5122, 0.3257], ["O", "2i", 0.3006, 0.9055, 0.7831], ["O", "2i", 0.2957, 0.1263, 0.1985], ["O", "2i", 0.3269, 0.3392, 0.8594], ["O", "2i", 0.3904, 0.7186, 0.5741], ["O", "2i", 0.4556, 0.8806, 0.356]], "relaxed_in": "r²SCAN", "before_relaxation": {"source": "a measured one from the Crystallography Open Database", "space_group": "P-1", "cell": {"a": 6.32, "b": 6.652, "c": 9.579, "alpha": 93.28, "beta": 103.4, "gamma": 106.98}, "sites": [["Na", "2i", 0.0785, 0.1789, 0.374], ["Na", "2i", 0.2604, 0.4439, 0.0968], ["H", "2i", 0.169, 0.857, 0.063], ["H", "2i", 0.192, 0.778, 0.931], ["H", "2i", 0.227, 0.342, 0.775], ["H", "2i", 0.333, 0.219, 0.834], ["P", "2i", 0.2562, 0.7335, 0.4101], ["P", "2i", 0.4866, 0.8985, 0.7121], ["O", "2i", 0.0852, 0.8421, 0.4205], ["O", "2i", 0.1441, 0.7387, 0.0049], ["O", "2i", 0.1821, 0.5194, 0.3289], ["O", "2i", 0.2915, 0.8916, 0.7747], ["O", "2i", 0.3013, 0.1305, 0.1992], ["O", "2i", 0.3208, 0.3493, 0.8582], ["O", "2i", 0.4047, 0.727, 0.5698], ["O", "2i", 0.4569, 0.8793, 0.3495]]}}, "notes_on_the_results": {"notes": ["DFT reaches this structure both by itself and after a learned potential has taken the relaxation's first steps. No distortion of lower symmetry was looked for, except any that an order of spins or orbitals brings, so the crystal may be unstable against one.", "Through its 6 O, Na1 shares edges with 2 Na and 1 P, and corners with 5 P. Through its 6 O, Na2 shares edges with 3 Na, and corners with 2 P. Through its 4 O, P1 shares corners with 5 Na and 2 P (P–O–P 129 to 138°). Through its 4 O, P2 shares an edge with 1 Na, and corners with 2 Na and 2 P (P–O–P 129 to 138°).", "The crystal lies 31 meV per atom above another structure of this formula, a measured one (COD 8000213) in space group P2_1/c. That structure has a formation energy of −1.922 eV per atom and 10.4 Å³ per atom, and is listed with 64 atoms in its primitive cell. On its own mesh of k-points, that structure's gap is 6.1 eV in r²SCAN.", "The relaxed crystal is itself among the listed phases, one from the Materials Project, and the Materials Project or the COD lists a sample in its space group.", "No moments survive from a start with parallel spins.", "The band gap is indirect, from the zone-boundary point k = (0, 0.5, −0.5) to Γ. The least direct gap lies at Γ. Here k is in the reciprocal axes of the conventional cell."]}, "run_times": {"relaxation_and_ground_state": ["The learned potential PET-MAD, first guess at the structure, which DFT may not use (32 atoms): 17 s on 4 vCPUs (AMD EPYC).", "r²SCAN single point, 3 runs (32 atoms): from 9 s (24 k-points, spin-polarised) to 16 s (120 k-points) on 16 vCPUs (AMD EPYC), summing to 35 s.", "r²SCAN relaxation, 2 runs (32 atoms): 12 s (24 k-points, 7 steps) and 15 s (18 k-points, 9 steps) on 16 vCPUs (AMD EPYC).", "r²SCAN single point with band energies, 2 runs (32 atoms, 24 k-points): 10 s (bands at 29 k-points) and 16 s (bands at 110 k-points) on 16 vCPUs (AMD EPYC).", "Together these used 25 vCPU-minutes."]}}